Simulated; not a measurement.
{"formula": "RbSO2F", "space_group": "P2_1/m", "property": "dielectric response", "method": {"name": "r²SCAN perturbation theory, at 0 K", "program": "dft", "known_error": "In our tests against measurements, in r²SCAN, electronic permittivities of main-group and closed-shell compounds were typically 4% too high (65 crystals), and static ones under 20 were 4% off (85, mostly measured at room temperature)."}, "notes": ["The indices and the reflectance, at normal incidence, hold well below the gap and above the vibrations, and the polarisability is by Clausius and Mossotti's relation. A single permittivity is a mean over directions, and the single index and the reflectance follow from the mean electronic permittivity. The principal indices are listed lowest first, and the birefringence is their spread.", "Tensors have x along a and y in the plane of a and b, and a Born tensor is that of the atom at its site's listed position, with a row for each direction of the field.", "The listed frequencies are harmonic, at Γ and transverse, with each degenerate set given once. Stability away from Γ wasn't calculated.", "The remaining notes are on the crystal's structure and ground state.", "The gap in r²SCAN is typically 20 to 30% too narrow, by our tests."], "values": {"static_permittivity": 4.95, "electronic_permittivity": 2.2, "ionic_permittivity": 2.75, "refractive_index": 1.48, "principal_refractive_indices": [1.438, 1.502, 1.511], "birefringence": 0.074, "reflectance_below_the_gap": 0.038, "electronic_polarisability_Å3_per_formula_unit": 6.55, "static_permittivity_tensor": [[5.41, 0, 0.55], [0, 5.1, 0], [0.55, 0, 4.36]], "electronic_permittivity_tensor": [[2.23, 0, 0.07], [0, 2.28, 0], [0.07, 0, 2.09]], "born_charges_e": [{"site": "Rb", "mean": 1.24, "tensor": [[1.26, 0, 0.04], [0, 1.25, 0], [0.01, 0, 1.21]]}, {"site": "S", "mean": 2.18, "tensor": [[2.22, 0, 0.51], [0, 2.77, 0], [0.44, 0, 1.56]]}, {"site": "O", "mean": -1.16, "tensor": [[-0.69, -0.24, -0.17], [0.05, -1.7, -0.74], [0.03, -0.3, -1.08]]}, {"site": "F", "mean": -1.11, "tensor": [[-2.1, 0, -0.21], [0, -0.62, 0], [-0.52, 0, -0.6]]}], "infrared_active_frequencies_cm-1": [76, 91, 100, 111, 116, 130, 350, 361, 471, 574, 1106, 1170], "permittivity_that_each_adds": [0.47, 0.45, 0.65, 0.02, 0.35, 0.25, 0.02, 0.15, 0.24, 0.05, 0.02, 0.08], "other_optical_frequencies_cm-1": [42, 46, 63, 71, 91, 104, 105, 122, 124, 350, 364, 472, 577, 1109, 1186], "highest_polar_longitudinal_frequency_cm-1": 1231}, "structure": {"cell": {"a": 4.78, "b": 5.918, "c": 7.058, "beta": 106.19}, "sites": [["Rb", "2e", 0.1623, 0.25, 0.2852], ["S", "2e", 0.3966, 0.25, 0.8243], ["O", "4f", 0.3308, 0.0447, 0.7026], ["F", "2e", 0.7831, 0.25, 0.8737]], "relaxed_in": "r²SCAN", "starting_structure": "a calculated one from the Materials Project"}, "ground_state": {"method": "r²SCAN", "program": "dft", "energy_above_hull_meV_per_atom": 53, "magnetic_order": "none"}, "notes_on_the_results": {"notes": ["Of the 2.75 that the ions add to the mean permittivity, 0.65 comes from the vibration at 100 cm⁻¹ (kinetic energy 48% Rb, 23% O and 22% S), 0.47 from that at 76 cm⁻¹ (47% F, 24% Rb and 22% O) and 0.45 from that at 91 cm⁻¹ (52% F, 31% Rb and 17% S). The polar vibrations' mean frequency, weighted by what each adds and taken over inverse squares, is 106 cm⁻¹.", "The lowest optical vibration's kinetic energy is 35% Rb, 27% S, 19% F and 19% O, and the highest one's 58% O and 42% S.", "The structure's symmetry forbids piezoelectricity."]}, "run_times": {"this_property": ["r²SCAN DFPT Γ-point phonons, permittivity and Born charges with their ground state (10 atoms, 48 k-points, further k-points of its own for the field's response): 34 s on 4 vCPUs (Intel Xeon 6975P-C)."]}}